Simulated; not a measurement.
{"material": "amorphous Si₂Ta₂O₉ on GaAs", "family": "amorphous insulators on silicon, germanium and other cubic channels", "design": {"channel": "GaAs", "host": "Si", "guest": "Ta", "share": 0.5, "nitrogen": 0}, "what": "one periodic stack of amorphous Si₂Ta₂O₉ and GaAs(001), with two interfaces", "formula": "Ga48Ta20As40O102Si20", "method": "A stack is periodic, with two abrupt interfaces on GaAs(001), and has no native oxide, interlayer, hydrogen or fixed charge. Both of the channel's faces end in Ga. The insulator has just enough extra anions to take the electrons of the faces' cut bonds. The insulator was melted and quenched between the faces by the learned potential PET-MAD, with every mass set to 25 u, under restraints that keep the channel whole, its back bonds free of anions, the anions apart and the film unpolarised. Then r²SCAN relaxed it for up to about eight steps at one k-point, with the channel's inner planes held, and lined up the two sides by the potentials at their atoms. The insulator's edges are medians over 6 cells of the glass alone, which PET-MAD quenched and r²SCAN relaxed. They are from PBE0 with 1/ε∞ of exact exchange, in one snapshot of PET-MAD's zero-point and 300 K vibrations. The channel's edges are HSE06's at r²SCAN's lattice, with the valence edge raised as spin–orbit coupling raises r²SCAN's. The code is our DFT code, but for the channel's lattice and spin–orbit shift and the glass's ε∞, which are VASP's.", "check_against_measurements": {"summary": "This method failed its check, against internal photoemission from one group on 12 channels and photoemission from seven groups on silicon. Between channels, a change in the insulator's conduction edge over the channel's valence edge was 0.68 eV off (root mean square), where 0.5 was allowed and predicting no change gives 0.70. A change of insulator was 0.69 eV off for electrons, against 0.64, and 0.87 for holes, against 0.92. Without silica, both were about twice as far off as predicting no change. Against internal photoemission, the conduction edges of insulators other than silica lay 0.5 eV too low on silicon, on average, and 0.5 eV too high on germanium. Barriers for holes were 0.7 eV too high on average, and Al₂O₃'s and HfO₂'s on silicon 0.9 to 2.3 eV too high. Nine of the alloy channels weren't compared, SiGe among them. The channel's gap, which the barrier for electrons subtracts, is unchecked, as are the density, the permittivity and the bonds.", "properties": {}}, "caveats": ["The potential feels no long-range field, and it sets where the ions near the interface end up, and so the interface's dipole. Melting eight pairs again in r²SCAN moved their mean barriers by up to 0.7 eV, and the standard errors leave that out.", "A stack has a gap if r²SCAN gives it over 0.3 eV at its one k-point. The others are averaged in, and the mean is unsound if they are the majority.", "By our own rule, a cell is partly crystallised if its cations' strongest Bragg peak is over half a perfect crystal's. Glassy ones have 0.15 to 0.4 of it, and some lie between.", "The hybrid's gaps of these glasses can miss those of real films by about 2 eV either way. Silica's is 9.9 eV against a measured 8.9 (Afanas'ev and Stesmans, 2000)."], "this_stack": {"electron_barrier_ev": 1.95, "hole_barrier_ev": 3.575, "r2scan_gap_at_one_k_point_ev": 1.786}, "mean_of_all_stacks": {"electron_barrier_ev": 1.597, "hole_barrier_ev": 3.928, "percent_with_a_gap": 100.0}, "partly_crystallised": false, "strongest_bragg_peak_of_the_cations": 0.292, "mean_atom_of_the_channel_faces": {"bonds_to_insulator_anions": 2.0, "bonds_to_insulator_cations": 0.125, "bonds_along_the_face": 0.0, "share_with_under_four_bonds": 0.062}, "largest_force_left_ev_angstrom": 0.111, "quench_ps": 13.8, "structure_from_learned_potential": {"lattice_angstrom": [[11.336, 0.0, 0.0], [0.0, 11.336, 0.0], [0.0, 0.0, 32.15]], "sites_fractional": [["Ga", 0.0294, 0.0179, 0.442], ["Ga", 0.2201, 0.2311, 0.4444], ["Ga", 0.9563, 0.4874, 0.4441], ["Ga", 0.2505, 0.7645, 0.4399], ["Ga", 0.4588, 0.9971, 0.4402], ["Ga", 0.7726, 0.2895, 0.4304], ["Ga", 0.5162, 0.5458, 0.45], ["Ga", 0.7205, 0.7568, 0.4479], ["As", 0.1134, 0.3812, 0.4018], ["As", 0.3595, 0.133, 0.3951], ["As", 0.1278, 0.8825, 0.3941], ["As", 0.3776, 0.6316, 0.3991], ["As", 0.6095, 0.3897, 0.4], ["As", 0.8776, 0.1267, 0.3987], ["As", 0.6139, 0.8858, 0.4], ["As", 0.8638, 0.6408, 0.4019], ["Ga", 0.0016, 0.2537, 0.3537], ["Ga", 0.2514, 0.0007, 0.3505], ["Ga", 0.9989, 0.7518, 0.3546], ["Ga", 0.2479, 0.5002, 0.3561], ["Ga", 0.4982, 0.2522, 0.3539], ["Ga", 0.7485, 0.0028, 0.3545], ["Ga", 0.5009, 0.7527, 0.3536], ["Ga", 0.7486, 0.5057, 0.355], ["As", 0.125, 0.125, 0.3085], ["As", 0.375, 0.375, 0.3085], ["As", 0.125, 0.625, 0.3085], ["As", 0.375, 0.875, 0.3085], ["As", 0.625, 0.125, 0.3085], ["As", 0.875, 0.375, 0.3085], ["As", 0.625, 0.625, 0.3085], ["As", 0.875, 0.875, 0.3085], ["Ga", 0.0, 0.0, 0.2645], ["Ga", 0.25, 0.25, 0.2645], ["Ga", 0.0, 0.5, 0.2645], ["Ga", 0.25, 0.75, 0.2645], ["Ga", 0.5, 0.0, 0.2645], ["Ga", 0.75, 0.25, 0.2645], ["Ga", 0.5, 0.5, 0.2645], ["Ga", 0.75, 0.75, 0.2645], ["As", 0.125, 0.375, 0.2204], ["As", 0.375, 0.125, 0.2204], ["As", 0.125, 0.875, 0.2204], ["As", 0.375, 0.625, 0.2204], ["As", 0.625, 0.375, 0.2204], ["As", 0.875, 0.125, 0.2204], ["As", 0.625, 0.875, 0.2204], ["As", 0.875, 0.625, 0.2204], ["Ga", 0.0, 0.25, 0.1763], ["Ga", 0.25, 0.0, 0.1763], ["Ga", 0.0, 0.75, 0.1763], ["Ga", 0.25, 0.5, 0.1763], ["Ga", 0.5, 0.25, 0.1763], ["Ga", 0.75, 0.0, 0.1763], ["Ga", 0.5, 0.75, 0.1763], ["Ga", 0.75, 0.5, 0.1763], ["As", 0.125, 0.125, 0.1322], ["As", 0.375, 0.375, 0.1322], ["As", 0.125, 0.625, 0.1322], ["As", 0.375, 0.875, 0.1322], ["As", 0.625, 0.125, 0.1322], ["As", 0.875, 0.375, 0.1322], ["As", 0.625, 0.625, 0.1322], ["As", 0.875, 0.875, 0.1322], ["Ga", 0.0014, 0.9999, 0.0853], ["Ga", 0.2501, 0.2504, 0.0892], ["Ga", 0.0043, 0.4911, 0.0915], ["Ga", 0.2466, 0.7526, 0.0865], ["Ga", 0.5037, 0.9987, 0.091], ["Ga", 0.7573, 0.2455, 0.0882], ["Ga", 0.4967, 0.5, 0.0886], ["Ga", 0.7571, 0.7465, 0.0894], ["As", 0.1172, 0.3649, 0.0451], ["As", 0.3833, 0.1279, 0.048], ["As", 0.1181, 0.8723, 0.038], ["As", 0.3766, 0.6279, 0.0447], ["As", 0.6236, 0.3662, 0.0481], ["As", 0.8806, 0.129, 0.0394], ["As", 0.6347, 0.8803, 0.0486], ["As", 0.8859, 0.615, 0.0493], ["Ga", 0.009, 0.2463, 0.991], ["Ga", 0.2918, 0.9756, 0.0085], ["Ga", 0.9923, 0.7218, 0.9953], ["Ga", 0.213, 0.5255, 0.0109], ["Ga", 0.5191, 0.2338, 0.0021], ["Ga", 0.7306, 0.0171, 0.0011], ["Ga", 0.5165, 0.7569, 0.0052], ["Ga", 0.7364, 0.5078, 0.0113], ["O", 0.4745, 0.3203, 0.9574], ["O", 0.5566, 0.3997, 0.8754], ["O", 0.7689, 0.7658, 0.6605], ["O", 0.7676, 0.0946, 0.8652], ["Si", 0.3408, 0.404, 0.5084], ["O", 0.9567, 0.904, 0.4727], ["O", 0.2023, 0.4348, 0.8287], ["Si", 0.8662, 0.9192, 0.5103], ["O", 0.473, 0.5899, 0.8333], ["O", 0.5546, 0.2539, 0.5806], ["O", 0.332, 0.7143, 0.9216], ["O", 0.7899, 0.3281, 0.809], ["Si", 0.4139, 0.2638, 0.5853], ["O", 0.2658, 0.8327, 0.7094], ["O", 0.4947, 0.4096, 0.6965], ["Si", 0.1254, 0.5832, 0.5064], ["Si", 0.3885, 0.4074, 0.6626], ["O", 0.1507, 0.6745, 0.4701], ["O", 0.386, 0.8526, 0.9859], ["O", 0.1707, 0.1016, 0.8605], ["O", 0.321, 0.9298, 0.5539], ["Ta", 0.7398, 0.7187, 0.7139], ["Ta", 0.7032, 0.6901, 0.9437], ["O", 0.7427, 0.3927, 0.5832], ["O", 0.3809, 0.2578, 0.8433], ["O", 0.5651, 0.9816, 0.8035], ["Ta", 0.4463, 0.2924, 0.9012], ["O", 0.9569, 0.5188, 0.5844], ["Ta", 0.8091, 0.7329, 0.8404], ["Ta", 0.5018, 0.4978, 0.7448], ["O", 0.745, 0.5863, 0.5381], ["Si", 0.6852, 0.2701, 0.5995], ["O", 0.6218, 0.4215, 0.7724], ["Ta", 0.0961, 0.5828, 0.8249], ["O", 0.7747, 0.503, 0.9537], ["O", 0.3611, 0.3668, 0.5567], ["O", 0.8449, 0.7479, 0.9711], ["O", 0.8096, 0.6997, 0.8949], ["O", 0.7754, 0.5706, 0.8218], ["O", 0.7613, 0.1614, 0.5813], ["O", 0.5909, 0.8087, 0.9517], ["Si", 0.3009, 0.0177, 0.5938], ["Ta", 0.1096, 0.6141, 0.6082], ["O", 0.708, 0.7952, 0.5827], ["Si", 0.5319, 0.8716, 0.8324], ["Ta", 0.4071, 0.9007, 0.6825], ["Si", 0.1421, 0.3665, 0.6634], ["O", 0.3212, 0.0498, 0.7122], ["O", 0.0876, 0.1355, 0.9562], ["O", 0.912, 0.8728, 0.5553], ["O", 0.2154, 0.474, 0.5066], ["Si", 0.8408, 0.3939, 0.9292], ["O", 0.8338, 0.3971, 0.4649], ["Si", 0.8499, 0.0317, 0.8293], ["Ta", 0.282, 0.3174, 0.8042], ["O", 0.343, 0.144, 0.5766], ["Si", 0.8775, 0.1624, 0.5519], ["O", 0.8491, 0.063, 0.5163], ["O", 0.3922, 0.294, 0.6339], ["O", 0.1652, 0.2038, 0.7878], ["O", 0.2472, 0.6677, 0.826], ["O", 0.4124, 0.5277, 0.6385], ["O", 0.511, 0.823, 0.526], ["O", 0.372, 0.4942, 0.8975], ["O", 0.8743, 0.6262, 0.728], ["Ta", 0.0299, 0.0963, 0.6376], ["Ta", 0.0275, 0.5611, 0.7178], ["O", 0.8635, 0.8949, 0.8411], ["O", 0.2836, 0.2426, 0.9152], ["O", 0.2267, 0.9216, 0.9051], ["O", 0.1714, 0.0148, 0.6145], ["O", 0.3811, 0.3889, 0.7666], ["Ta", 0.8619, 0.8298, 0.6096], ["O", 0.0382, 0.4065, 0.697], ["Ta", 0.373, 0.8753, 0.9242], ["O", 0.109, 0.5679, 0.8868], ["O", 0.6316, 0.6276, 0.9957], ["O", 0.4489, 0.7565, 0.6554], ["Ta", 0.6539, 0.0244, 0.7535], ["O", 0.9075, 0.9653, 0.6354], ["Si", 0.1105, 0.0944, 0.8151], ["O", 0.346, 0.8716, 0.4696], ["O", 0.9877, 0.1299, 0.582], ["O", 0.3337, 0.0393, 0.9537], ["Ta", 0.1904, 0.9711, 0.7284], ["Ta", 0.6985, 0.1266, 0.9176], ["Si", 0.4091, 0.6588, 0.6197], ["O", 0.393, 0.9813, 0.632], ["O", 0.6092, 0.6211, 0.7213], ["O", 0.6885, 0.2643, 0.65], ["O", 0.1283, 0.2321, 0.6504], ["O", 0.5063, 0.6562, 0.5817], ["O", 0.1215, 0.1247, 0.4668], ["Ta", 0.2336, 0.5751, 0.9235], ["Ta", 0.2054, 0.1007, 0.9182], ["O", 0.6188, 0.1239, 0.9785], ["O", 0.9906, 0.5282, 0.5001], ["O", 0.4795, 0.904, 0.8795], ["O", 0.1446, 0.9813, 0.7859], ["O", 0.7585, 0.2737, 0.9309], ["O", 0.5876, 0.6115, 0.9065], ["Si", 0.3784, 0.6719, 0.8075], ["O", 0.4491, 0.4893, 0.4963], ["O", 0.0713, 0.0149, 0.6942], ["O", 0.2643, 0.3992, 0.688], ["O", 0.1438, 0.4557, 0.6237], ["O", 0.7967, 0.0406, 0.7832], ["O", 0.6133, 0.6583, 0.475], ["O", 0.6217, 0.1874, 0.7696], ["O", 0.9019, 0.2949, 0.5352], ["O", 0.9766, 0.6966, 0.8263], ["O", 0.5337, 0.9383, 0.7153], ["O", 0.9778, 0.4624, 0.8137], ["Si", 0.5035, 0.5329, 0.8781], ["O", 0.7786, 0.3004, 0.7252], ["O", 0.7197, 0.0859, 0.7029], ["O", 0.0954, 0.6358, 0.6754], ["O", 0.5382, 0.1539, 0.8998], ["O", 0.3306, 0.2917, 0.4786], ["O", 0.7757, 0.0045, 0.9454], ["O", 0.9572, 0.3591, 0.955], ["O", 0.9887, 0.7302, 0.6174], ["Si", 0.776, 0.2085, 0.6851], ["O", 0.905, 0.1859, 0.6657], ["Ta", 0.6256, 0.7102, 0.5429], ["O", 0.7521, 0.8319, 0.4992], ["O", 0.2673, 0.6799, 0.6127], ["Si", 0.7054, 0.3035, 0.7689], ["Si", 0.4093, 0.9163, 0.5142], ["O", 0.7272, 0.8461, 0.748], ["O", 0.4714, 0.0336, 0.4954], ["O", 0.3958, 0.6225, 0.7605], ["O", 0.1281, 0.6449, 0.5514], ["O", 0.6475, 0.7871, 0.8362], ["O", 0.1214, 0.5869, 0.7629], ["O", 0.2465, 0.4532, 0.9609], ["Si", 0.8448, 0.4461, 0.8309], ["O", 0.423, 0.8065, 0.8094], ["Ta", 0.8575, 0.4594, 0.5459], ["O", 0.8545, 0.4267, 0.881], ["O", 0.9732, 0.1023, 0.8261], ["O", 0.1281, 0.6396, 0.974]]}, "structure_after_r2scan": {"lattice_angstrom": [[11.336, 0.0, 0.0], [0.0, 11.336, 0.0], [0.0, 0.0, 32.15]], "sites_fractional": [["Ga", 0.0299, 0.0131, 0.4405], ["Ga", 0.2174, 0.2287, 0.443], ["Ga", 0.9583, 0.4872, 0.4401], ["Ga", 0.2534, 0.7619, 0.436], ["Ga", 0.4612, 0.9948, 0.4374], ["Ga", 0.7726, 0.2883, 0.4326], ["Ga", 0.5177, 0.5386, 0.4464], ["Ga", 0.7221, 0.7513, 0.4436], ["As", 0.1121, 0.3786, 0.4003], ["As", 0.3602, 0.1333, 0.3945], ["As", 0.1286, 0.8811, 0.3922], ["As", 0.3793, 0.6284, 0.3968], ["As", 0.6127, 0.3861, 0.3989], ["As", 0.8769, 0.1264, 0.3997], ["As", 0.6144, 0.8847, 0.3982], ["As", 0.8644, 0.6391, 0.3991], ["Ga", 0.9996, 0.2517, 0.3532], ["Ga", 0.2522, 0.0013, 0.3499], ["Ga", 0.9996, 0.7513, 0.3532], ["Ga", 0.2476, 0.4991, 0.3552], ["Ga", 0.4984, 0.2509, 0.3532], ["Ga", 0.749, 0.0032, 0.3541], ["Ga", 0.5007, 0.7519, 0.3524], ["Ga", 0.7494, 0.5038, 0.3537], ["As", 0.125, 0.125, 0.3085], ["As", 0.375, 0.375, 0.3085], ["As", 0.125, 0.625, 0.3085], ["As", 0.375, 0.875, 0.3085], ["As", 0.625, 0.125, 0.3085], ["As", 0.875, 0.375, 0.3085], ["As", 0.625, 0.625, 0.3085], ["As", 0.875, 0.875, 0.3085], ["Ga", 0.0, 0.0, 0.2645], ["Ga", 0.25, 0.25, 0.2645], ["Ga", 0.0, 0.5, 0.2645], ["Ga", 0.25, 0.75, 0.2645], ["Ga", 0.5, 0.0, 0.2645], ["Ga", 0.75, 0.25, 0.2645], ["Ga", 0.5, 0.5, 0.2645], ["Ga", 0.75, 0.75, 0.2645], ["As", 0.125, 0.375, 0.2204], ["As", 0.375, 0.125, 0.2204], ["As", 0.125, 0.875, 0.2204], ["As", 0.375, 0.625, 0.2204], ["As", 0.625, 0.375, 0.2204], ["As", 0.875, 0.125, 0.2204], ["As", 0.625, 0.875, 0.2204], ["As", 0.875, 0.625, 0.2204], ["Ga", 0.0, 0.25, 0.1763], ["Ga", 0.25, 0.0, 0.1763], ["Ga", 0.0, 0.75, 0.1763], ["Ga", 0.25, 0.5, 0.1763], ["Ga", 0.5, 0.25, 0.1763], ["Ga", 0.75, 0.0, 0.1763], ["Ga", 0.5, 0.75, 0.1763], ["Ga", 0.75, 0.5, 0.1763], ["As", 0.125, 0.125, 0.1322], ["As", 0.375, 0.375, 0.1322], ["As", 0.125, 0.625, 0.1322], ["As", 0.375, 0.875, 0.1322], ["As", 0.625, 0.125, 0.1322], ["As", 0.875, 0.375, 0.1322], ["As", 0.625, 0.625, 0.1322], ["As", 0.875, 0.875, 0.1322], ["Ga", 0.0049, 0.9971, 0.0844], ["Ga", 0.253, 0.2475, 0.0882], ["Ga", 0.0061, 0.4889, 0.0903], ["Ga", 0.2492, 0.7502, 0.086], ["Ga", 0.5056, 0.9972, 0.0897], ["Ga", 0.7593, 0.2438, 0.0875], ["Ga", 0.4991, 0.497, 0.0879], ["Ga", 0.7589, 0.7445, 0.0889], ["As", 0.1203, 0.3618, 0.0431], ["As", 0.3859, 0.1248, 0.0448], ["As", 0.1221, 0.867, 0.0356], ["As", 0.3795, 0.6252, 0.0433], ["As", 0.6248, 0.3617, 0.0458], ["As", 0.8855, 0.1279, 0.0381], ["As", 0.6373, 0.8759, 0.0468], ["As", 0.8857, 0.6115, 0.0473], ["Ga", 0.0167, 0.2418, 0.9878], ["Ga", 0.2982, 0.9677, 0.0054], ["Ga", 0.9973, 0.7124, 0.9927], ["Ga", 0.2187, 0.5212, 0.0086], ["Ga", 0.5263, 0.2254, 0.9984], ["Ga", 0.7383, 0.0117, 0.0001], ["Ga", 0.5228, 0.7498, 0.0024], ["Ga", 0.7387, 0.5019, 0.0083], ["O", 0.4873, 0.3098, 0.9522], ["O", 0.5655, 0.391, 0.8712], ["O", 0.7605, 0.7639, 0.6549], ["O", 0.7829, 0.0783, 0.8627], ["Si", 0.3438, 0.4054, 0.5076], ["O", 0.9623, 0.8901, 0.4684], ["O", 0.2147, 0.4205, 0.8215], ["Si", 0.8721, 0.9046, 0.5063], ["O", 0.4807, 0.5745, 0.8274], ["O", 0.5615, 0.233, 0.5747], ["O", 0.3355, 0.7091, 0.9189], ["O", 0.7972, 0.3163, 0.8036], ["Si", 0.4218, 0.2498, 0.581], ["O", 0.2696, 0.8238, 0.7041], ["O", 0.5006, 0.4028, 0.6905], ["Si", 0.1279, 0.5846, 0.5036], ["Si", 0.3942, 0.3951, 0.6568], ["O", 0.1568, 0.6639, 0.4642], ["O", 0.3937, 0.8459, 0.9825], ["O", 0.175, 0.0972, 0.8567], ["O", 0.3262, 0.9187, 0.5494], ["Ta", 0.743, 0.7123, 0.7081], ["Ta", 0.7083, 0.6821, 0.9395], ["O", 0.7459, 0.3773, 0.5745], ["O", 0.3949, 0.2455, 0.8384], ["O", 0.5681, 0.9699, 0.7979], ["Ta", 0.4612, 0.2778, 0.8964], ["O", 0.9652, 0.5005, 0.5753], ["Ta", 0.8176, 0.7197, 0.8357], ["Ta", 0.5091, 0.4867, 0.7394], ["O", 0.7489, 0.5742, 0.5326], ["Si", 0.6919, 0.2559, 0.5932], ["O", 0.6304, 0.4101, 0.7663], ["Ta", 0.1052, 0.567, 0.8202], ["O", 0.7771, 0.4914, 0.9503], ["O", 0.3727, 0.3571, 0.5539], ["O", 0.851, 0.7345, 0.9666], ["O", 0.8156, 0.6908, 0.8904], ["O", 0.7854, 0.5574, 0.817], ["O", 0.7694, 0.1466, 0.5763], ["O", 0.5974, 0.802, 0.9476], ["Si", 0.3062, 0.0066, 0.5891], ["Ta", 0.1061, 0.6, 0.601], ["O", 0.7088, 0.7854, 0.5764], ["Si", 0.5395, 0.8593, 0.8275], ["Ta", 0.4118, 0.8875, 0.6768], ["Si", 0.1454, 0.3562, 0.6567], ["O", 0.3305, 0.0382, 0.7069], ["O", 0.0967, 0.1317, 0.9529], ["O", 0.9172, 0.8573, 0.5511], ["O", 0.2239, 0.483, 0.5124], ["Si", 0.8465, 0.3841, 0.9259], ["O", 0.8315, 0.4043, 0.4654], ["Si", 0.8593, 0.0188, 0.8244], ["Ta", 0.295, 0.3009, 0.7987], ["O", 0.3446, 0.1341, 0.5719], ["Si", 0.885, 0.1482, 0.5468], ["O", 0.8561, 0.0484, 0.5115], ["O", 0.4054, 0.2784, 0.6299], ["O", 0.1782, 0.187, 0.7817], ["O", 0.2546, 0.655, 0.8201], ["O", 0.415, 0.5129, 0.6312], ["O", 0.5147, 0.8119, 0.5197], ["O", 0.3794, 0.4892, 0.8934], ["O", 0.8829, 0.6234, 0.7179], ["Ta", 0.0358, 0.0822, 0.6329], ["Ta", 0.0357, 0.5551, 0.71], ["O", 0.8753, 0.8809, 0.8344], ["O", 0.298, 0.2313, 0.9104], ["O", 0.2397, 0.9181, 0.8997], ["O", 0.1768, 0.0008, 0.6097], ["O", 0.3912, 0.3723, 0.7603], ["Ta", 0.861, 0.8159, 0.6049], ["O", 0.042, 0.3994, 0.6899], ["Ta", 0.3833, 0.8684, 0.9207], ["O", 0.1229, 0.5527, 0.882], ["O", 0.6339, 0.6198, 0.9911], ["O", 0.4442, 0.7423, 0.6484], ["Ta", 0.6597, 0.0114, 0.7483], ["O", 0.9188, 0.9481, 0.6305], ["Si", 0.1212, 0.0814, 0.8106], ["O", 0.3497, 0.8699, 0.465], ["O", 0.9951, 0.1167, 0.5769], ["O", 0.3416, 0.0312, 0.9506], ["Ta", 0.1991, 0.9627, 0.7246], ["Ta", 0.7119, 0.1125, 0.915], ["Si", 0.408, 0.644, 0.6125], ["O", 0.3995, 0.9706, 0.6267], ["O", 0.6157, 0.6114, 0.7168], ["O", 0.6966, 0.2551, 0.6438], ["O", 0.1319, 0.2209, 0.6444], ["O", 0.5078, 0.6436, 0.5753], ["O", 0.1228, 0.1191, 0.4654], ["Ta", 0.2427, 0.5663, 0.9206], ["Ta", 0.2133, 0.0938, 0.9147], ["O", 0.6268, 0.1144, 0.9752], ["O", 0.9989, 0.5206, 0.495], ["O", 0.489, 0.8912, 0.8746], ["O", 0.1572, 0.9659, 0.7829], ["O", 0.769, 0.2608, 0.9276], ["O", 0.5938, 0.6056, 0.9009], ["Si", 0.3861, 0.6579, 0.8021], ["O", 0.453, 0.4878, 0.4939], ["O", 0.0808, 0.0065, 0.6898], ["O", 0.2688, 0.3864, 0.681], ["O", 0.1469, 0.4425, 0.6164], ["O", 0.7995, 0.0315, 0.7794], ["O", 0.6176, 0.65, 0.4702], ["O", 0.6275, 0.1759, 0.764], ["O", 0.9067, 0.2783, 0.5278], ["O", 0.9859, 0.6803, 0.8231], ["O", 0.5405, 0.9202, 0.7096], ["O", 0.9877, 0.4446, 0.8118], ["Si", 0.5102, 0.5235, 0.8736], ["O", 0.7849, 0.2874, 0.7196], ["O", 0.7224, 0.0742, 0.6972], ["O", 0.1109, 0.6258, 0.6678], ["O", 0.5524, 0.1396, 0.8953], ["O", 0.3242, 0.2991, 0.4758], ["O", 0.7891, 0.9949, 0.9449], ["O", 0.9652, 0.3535, 0.951], ["O", 0.9752, 0.7037, 0.6145], ["Si", 0.7805, 0.1962, 0.6795], ["O", 0.9091, 0.1704, 0.6602], ["Ta", 0.6277, 0.6975, 0.537], ["O", 0.7559, 0.8222, 0.4949], ["O", 0.2681, 0.6612, 0.6027], ["Si", 0.7122, 0.2912, 0.7635], ["Si", 0.4151, 0.9086, 0.5099], ["O", 0.7358, 0.839, 0.7429], ["O", 0.4777, 0.0278, 0.4928], ["O", 0.4002, 0.6087, 0.755], ["O", 0.1121, 0.659, 0.5459], ["O", 0.6568, 0.7764, 0.8304], ["O", 0.1208, 0.5751, 0.7577], ["O", 0.2598, 0.448, 0.9593], ["Si", 0.8524, 0.4319, 0.827], ["O", 0.4324, 0.7915, 0.8044], ["Ta", 0.8609, 0.4444, 0.5367], ["O", 0.857, 0.4144, 0.8773], ["O", 0.982, 0.0893, 0.8188], ["O", 0.1322, 0.6308, 0.9709]]}, "definitions": "The barrier for holes is the channel's valence edge less the insulator's, and that for electrons is the insulator's conduction edge less the channel's. By our own rule, the glass's valence edge passes over one filled level for every 20 anions, which in oxides usually puts it 0.2 to 0.7 eV under the highest, and with nitrogen can put it further. Its conduction edge passes over up to as many empty levels that are spread over fewer than ten atoms.", "run_times": ["r²SCAN and HSE06 on the channel's crystal in our DFT code (8 atoms): 46 s on 16 vCPUs (Intel Xeon).", "melt, quench and vibrations of the glass with PET-MAD, 6 runs (104 atoms): 1,718 to 2,191 s each on 4 vCPUs (AMD EPYC).", "r²SCAN relaxation of the glass in our DFT code, 6 runs (104 atoms): 182 to 539 s each on 16 vCPUs (AMD EPYC, Intel Xeon).", "levels of the glass in our DFT code, once with HSE06 and twice with dielectric-dependent PBE0, 6 runs (104 atoms): 229 to 577 s each on 16 vCPUs (AMD EPYC, Intel Xeon).", "melt and quench of the insulator on the channel with PET-MAD, 10 runs (230 atoms): 850 to 1,255 s each on 16 vCPUs (AMD EPYC, Intel Xeon).", "r²SCAN relaxation of the stack in our DFT code, 10 runs (230 atoms): 237 to 478 s each on 16 vCPUs (AMD EPYC, Intel Xeon)."]}